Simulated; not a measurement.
{"formula": "TaRuRhGa", "space_group": "I-4m2", "property": "plasma frequency and Fermi velocity", "method": {"name": "r²SCAN", "program": "The DFT code and BoltzTraP2 26.3.1", "known_error": "In our tests on 28 metals, its plasma frequencies missed the measured ones by 13% in the median and were mostly too high, most of all in the magnets Fe and FeSn, at 1.7 and 2.6 times the measured."}, "notes": ["BoltzTraP2 interpolated the bands from 301 irreducible k-points. The sums over the Fermi surface are at 300 K, without spin–orbit coupling. The plasma frequency is Drude's, unscreened. All electrons are taken to have one mean free path λ, which isn't calculated. Correlations that make electrons heavier are left out."], "caution": "Some of these results are doubtful; see the notes after them.", "values": {"plasma_frequency_eV": 4.61, "rms_fermi_velocity_1e5_m_per_s": 6.78, "resistivity_times_mean_free_path_1e-16_ohm_m2": 15.8, "lowest_plasma_frequency_eV": 1.59, "highest_plasma_frequency_eV": 7.66, "resistivity_times_mean_free_path_along_best_axis_1e-16_ohm_m2": 5.74, "resistivity_times_mean_free_path_along_worst_axis_1e-16_ohm_m2": 126}, "structure": {"cell": {"a": 4.151, "c": 6.814}, "sites": [["Ta", "2a", 0, 0, 0], ["Ru", "2c", 0, 0.5, 0.25], ["Rh", "2d", 0, 0.5, 0.75], ["Ga", "2b", 0, 0, 0.5]], "relaxed_in": "r²SCAN", "starting_structure": "a calculated one from the Alexandria database"}, "ground_state": {"method": "r²SCAN", "program": "dft", "energy_above_hull_meV_per_atom": 55, "magnetic_order": "none"}, "notes_on_the_results": {"notes": ["The plasma frequency is 1.59 eV in the ab plane and 7.66 along c, with a root mean square of 4.61. On their own k-mesh, these sums have 0.26 states per eV and atom at the Fermi level.", "The resistivity times λ is 126 × 10⁻¹⁶ Ω m² in the ab plane and 5.74 along c, with a harmonic mean of 15.8.", "Its free electrons move almost only along one direction. Such a metal often opens a gap by a Peierls distortion, which needs a larger cell or less symmetry than the relaxation allows."]}, "run_times": {"this_property": ["r²SCAN single point with band energies, 3 runs (4 atoms, 800 k-points): from 12 s (bands at 126 k-points) to 17 s (bands at 320 k-points) on 4 vCPUs (AMD EPYC), summing to 45 s.", "BoltzTraP2, band interpolation and Boltzmann transport, 2 runs (4 atoms, 4 bands): 10 s (301 irreducible k-points) and 11 s (126 irreducible k-points) on 4 vCPUs (AMD EPYC).", "Together these used 4.4 vCPU-minutes."]}}